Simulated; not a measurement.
{"formula": "BaAgAsS4", "space_group": "I-4", "property": "phonon spectrum", "method": {"name": "harmonic phonons by finite displacements in r²SCAN+rVV10", "program": "Our DFT code for the forces and phonopy 4.13 for the interpolation, with our own scripts for the force constants and sums", "known_error": "In our tests of r²SCAN, 11 of 136 crystals with a measured structure had an imaginary mode, and in 7 crystals whose lowest mode was at 20i to 73i cm⁻¹, VASP's lay within 9 cm⁻¹ of it."}, "notes": ["The force constants are from frozen waves at 4 distinct wavevectors, on a superlattice that is at least 12 Å across.", "The LO–TO splitting is from Born charges and ε∞ found by perturbation theory in our DFT code with r²SCAN.", "The optical frequencies at Γ are without the shift of the longitudinal modes.", "The zone's boundary is listed only where a wave doubles the cell.", "The dispersion's lines are in the reciprocal axes of the conventional cell, and run from Γ up to the wave that doubles the primitive cell. A point with * is interpolated, which is least sure for the lowest branches, and can make a real mode imaginary. At ζ = 0 the longitudinal modes have their shift for that direction.", "A negative frequency is an imaginary one.", "Wavevectors q are in the reciprocal axes of the conventional cell.", "The remaining notes are on the crystal's structure and ground state.", "r²SCAN+rVV10 puts Cu's and Ag's filled d levels too high, so such a compound's gap is typically 0.6 to 1.1 eV too narrow, and can close."], "caution": "Some of these results are doubtful; see the notes after them.", "structure": {"cell": {"a": 7.256, "c": 7.755}, "sites": [["Ag", "2a", 0, 0, 0], ["Ba", "2b", 0, 0, 0.5], ["As", "2c", 0, 0.5, 0.25], ["S", "8g", 0.1526, 0.2802, 0.121]], "relaxed_in": "r²SCAN+rVV10", "starting_structure": "a calculated one from the Alexandria database"}, "values": {"has_imaginary_modes": true, "most_imaginary_frequency_cm-1": -54, "most_imaginary_at": "q = (0, 0, 1)", "highest_frequency_cm-1": 422, "optical_frequencies_at_gamma_cm-1": [-29, -29, 48, 55, 82, 82, 99, 143, 143, 161, 224, 270, 270, 284, 371, 372, 404, 404], "highest_longitudinal_frequency_at_gamma_cm-1": 420, "frequencies_at_zone_boundary_cm-1": {"q = (0, 0, 1)": [-54, -54, -23, 26, 26, 65, 82, 82, 90, 111, 156, 156, 157, 220, 279, 279, 287, 366, 393, 412, 412], "q = (1/2, 0, 1/2)": [-37, -23, 26, 34, 38, 51, 74, 79, 93, 109, 129, 150, 160, 226, 273, 276, 286, 369, 381, 409, 415], "q = (1/2, 1/2, 0)": [-32, -12, 18, 34, 47, 48, 61, 83, 109, 121, 125, 135, 154, 229, 273, 283, 283, 370, 384, 401, 422]}, "dispersion_cm-1": {"(ζ, 0, 0)": {"ζ = 0": [-29, 0, 0, 0, 13, 48, 55, 82, 84, 99, 143, 150, 161, 224, 270, 284, 291, 371, 372, 404, 420], "ζ = 1/4*": [-38, -14, 16, 24, 45, 52, 54, 81, 89, 101, 137, 147, 160, 225, 271, 283, 290, 372, 375, 406, 419], "ζ = 1/2*": [-47, -25, 13, 37, 44, 51, 75, 79, 97, 110, 126, 148, 161, 226, 272, 280, 289, 370, 383, 409, 416], "ζ = 3/4*": [-50, -44, -20, 30, 35, 65, 67, 80, 99, 110, 145, 151, 161, 223, 276, 279, 288, 367, 390, 412, 414], "ζ = 1": [-54, -54, -23, 26, 26, 65, 82, 82, 90, 111, 156, 156, 157, 220, 279, 279, 287, 366, 393, 412, 412]}, "(ζ, ζ, 0)": {"ζ = 0": [-29, 0, 0, 0, 13, 48, 55, 82, 84, 99, 143, 150, 161, 224, 270, 284, 291, 371, 372, 404, 420], "ζ = 1/8*": [-25, -16, 16, 19, 23, 49, 57, 79, 88, 100, 140, 148, 160, 225, 270, 284, 290, 372, 373, 404, 420], "ζ = 1/4*": [-30, -11, 28, 30, 34, 51, 61, 75, 99, 104, 135, 143, 158, 226, 271, 283, 287, 372, 377, 403, 421], "ζ = 3/8*": [-33, 11, 20, 37, 43, 50, 58, 81, 105, 115, 128, 138, 156, 228, 272, 283, 284, 371, 382, 402, 422], "ζ = 1/2": [-32, -12, 18, 34, 47, 48, 61, 83, 109, 121, 125, 135, 154, 229, 273, 283, 283, 370, 384, 401, 422]}, "(0, 0, ζ)": {"ζ = 0": [-29, -29, 0, 0, 0, 48, 82, 82, 87, 99, 143, 143, 164, 224, 270, 270, 287, 372, 389, 404, 404], "ζ = 1/4*": [-37, -37, 20, 20, 27, 45, 81, 81, 83, 103, 145, 145, 163, 224, 271, 271, 287, 371, 389, 405, 405], "ζ = 1/2*": [-45, -45, 24, 24, 34, 50, 81, 81, 81, 108, 149, 149, 160, 223, 274, 274, 286, 368, 391, 408, 408], "ζ = 3/4*": [-52, -52, 5, 25, 25, 62, 82, 82, 86, 110, 154, 154, 158, 221, 277, 277, 286, 366, 393, 411, 411], "ζ = 1": [-54, -54, -23, 26, 26, 65, 82, 82, 90, 111, 156, 156, 157, 220, 279, 279, 287, 366, 393, 412, 412]}}, "density_of_states": {"bin_width_cm-1": 25, "percent_of_modes": [4, 11, 9, 7, 7, 9, 5, 0, 2, 3, 4, 10, 0, 0, 5, 5, 10], "percent_imaginary": 9.5}, "mean_frequency_cm-1": null, "zero_point_energy_meV_per_atom": null, "vibrational_entropy_J_per_K_mol_atoms": null, "isochoric_heat_capacity_J_per_K_mol_atoms": null}, "ground_state": {"method": "r²SCAN+rVV10", "program": "our DFT code", "energy_above_hull_meV_per_atom": 133, "magnetic_order": "none"}, "notes_on_the_results": {"notes": ["There are imaginary modes at 4 of the 4 wavevectors that were calculated. The lowest calculated mode is 54i cm⁻¹ at the zone-boundary point q = (0, 0, 1). It has 85% of its kinetic energy on S and 12% on Ba. S moves furthest. So the crystal would distort at 0 K, unless zero-point motion prevents it. Heat can make such a structure stable, which harmonic phonons can't show.", "The sums over the modes don't count as values, since they need every mode to be real. With every imaginary mode, which is 9.5% of all, taken as a real one of the same size, the sums over the zone give a mean frequency of 173 cm⁻¹, a zero-point energy of 32.2 meV per atom, and at 298 K an entropy of 40.8 and a heat capacity of 22.9 J/(K·mol of atoms). The lowest gap in the spectrum runs from 164 to 220 cm⁻¹."]}, "run_times": {"this_property": ["Our DFT code, r²SCAN+rVV10 single point, 13 runs (7 atoms, 128 k-points): 22 to 33 s each on 4 vCPUs (Intel Xeon), summing to 6.1 min.", "Our DFT code, r²SCAN+rVV10 single point, 38 runs (14 atoms, 64 k-points): 9 to 22 s each on 16 vCPUs, summing to 7.8 min.", "Our DFT code, r²SCAN DFPT permittivity and Born charges with their ground state (7 atoms, 72 k-points, further k-points of its own for the field's response): 12 s on 16 vCPUs (AMD EPYC).", "phonopy, phonon spectrum and thermal properties from given force constants (7 atoms): 2 s on 4 vCPUs (AMD EPYC).", "phonopy, phonon density of states from given force constants (7 atoms): 1 s on 4 vCPUs (AMD EPYC).", "phonopy, phonon dispersion from given force constants (7 atoms): 2 s on 4 vCPUs (AMD EPYC).", "Together these used 2.6 vCPU-hours."]}}